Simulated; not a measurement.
{"formula": "BaCo(CO3)2", "space_group": "P-1", "property": "Bader charges", "method": {"name": "r²SCAN+U (U = 2.3 eV on Co), with Bader's analysis of the density", "program": "our DFT code", "known_error": "In our tests on over 100 crystals, our DFT code's and VASP's mean charges of an element differed by 0.01 e in the median, and by about 0.3 e at most, in perchlorates, where our DFT code's match a calculation with all the electrons."}, "notes": ["A Bader charge is not an oxidation state: in a salt it's usually smaller, and in an alloy it also counts how the atoms share the space.", "Our own script averages the atoms' charges, and gives any maximum of the density on a bond between two like atoms of a non-metal or metalloid to those atoms.", "The remaining notes are on the crystal's structure and ground state.", "The crystal's structure is within 0.1 Å of space group R-3.", "In our tests on oxides, the gap in r²SCAN with a U missed measured ones by 0.5 eV on average, and was about as often too wide as too narrow.", "r²SCAN+U can choose the wrong magnetic order, or give one to a crystal that really has none.", "With a U, an order of the d orbitals can distort a crystal far more than it really does."], "structure": {"cell": {"a": 5.021, "b": 5.024, "c": 6.364, "alpha": 66.96, "beta": 89.83, "gamma": 60.12}, "sites": [["Ba", "1a", 0, 0, 0], ["Co", "1f", 0.5, 0, 0.5], ["C", "2i", 0.2408, 0.5213, 0.716], ["O", "2i", 0.0455, 0.3902, 0.2757], ["O", "2i", 0.339, 0.711, 0.7229], ["O", "2i", 0.4382, 0.2267, 0.7239]], "relaxed_in": "r²SCAN+U (U = 2.3 eV on Co)", "starting_structure": "a calculated one from the Alexandria database"}, "values": {"mean_charges_e": {"Ba": 1.7, "Co": 1.52, "C": 2.36, "O": -1.32}, "mean_basin_volumes_Å3": {"Ba": 24.0, "Co": 9.2, "C": 3.4, "O": 14.1}}, "ground_state": {"method": "r²SCAN+U", "program": "our DFT code", "energy_above_hull_meV_per_atom": 26, "magnetic_order": "antiferromagnetic"}, "notes_on_the_results": {"notes": ["The remaining notes are on the crystal's structure and ground state.", "The crystal's relaxation began in space group R-3 with 10 atoms in the primitive cell, and didn't keep that symmetry."]}, "run_times": {"this_property": ["Our DFT code, r²SCAN+U single point with Bader charges (20 atoms, 180 k-points, spin-polarised): 44 s on 16 vCPUs (AMD EPYC)."]}}